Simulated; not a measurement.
{"material": "amorphous Ca₀.₆Al₀.₄O₁.₂ on monolayer MoTe₂", "family": "amorphous insulators on monolayer channels", "design": {"channel": "MoTe2", "host": "Ca", "guest": "Al", "share": 0.4, "nitrogen": 0}, "what": "one periodic stack of amorphous Ca₀.₆Al₀.₄O₁.₂ and monolayer MoTe₂, with two interfaces", "formula": "Al30Ca45Mo12H8O94Te24", "method": "A stack is periodic, with one perfect trigonal prismatic sheet of 12 formula units between the two faces of a film of the insulator. The film was melted and quenched alone by the learned potential PET-MAD, with every mass set to 25 u, and four hydrogens on each face, which extra anions balance (two H₂O in an oxide). Restraints kept it within 21 Å, the anions apart, and each hydrogen on an anion near its face. That potential, with D3's dispersion, laid the sheet on the film and set the stack's height. Then r²SCAN+rVV10 relaxed its atoms for up to about eight steps at Γ, and r²SCAN at one other k-point lined up the sheet and the film's middle by the potentials at their atoms. The insulator's edges are medians over 6 cells of the glass alone, which PET-MAD quenched and r²SCAN relaxed. They are from PBE0 with 1/ε∞ of exact exchange, in one snapshot of PET-MAD's zero-point and 300 K vibrations. The sheet is cut from the 2H crystal, as r²SCAN+rVV10 relaxes that. Its edges are the free sheet's in HSE06, each moved as spin–orbit coupling moves r²SCAN's. The code is our DFT code, but for the crystal, the spin–orbit shifts and the glass's ε∞, which are VASP's.", "check_against_measurements": {"summary": "This method failed its check, against 20 barriers for holes by photoemission on MoS₂ and WS₂ of one or more layers. A change of insulator was 1.31 eV off (root mean square), where 0.5 was allowed and predicting no change gives 1.28. The values were 1.0 eV off, and the worst, one each of TiO₂ and ZnO, 2.5 eV. Three changes of channel on silica were 0.95 eV off, against 0.57. Six conduction edges by internal photoemission were from 0.4 eV too low to 1.4 eV too high. These figures are from before hydrogen was tethered to the anions in the melt. The channel's gap, which the barrier for electrons subtracts, is unchecked, as are the density, the permittivity and the bonds.", "properties": {}}, "caveats": ["The barriers rest on the dipoles of the film's faces, which the potential and the assumed amount of hydrogen set, and the standard errors leave that out. The potential feels no long-range field, and nothing keeps a film unpolarised. So a stack's barriers are for the film's middle, between faces whose own can differ by 2 eV. An insulator that is grown on a sheet may meet it quite differently, and its screening of the sheet's gap isn't included.", "A stack has a gap if r²SCAN gives it over 0.3 eV at its one k-point. The others are averaged in, and the mean is unsound if they are the majority.", "By our own rule, a cell is partly crystallised if its cations' strongest Bragg peak is over half a perfect crystal's. Glassy ones have 0.15 to 0.4 of it, and some lie between.", "The hybrid's gaps of these glasses can miss those of real films by about 2 eV either way. Silica's is 9.9 eV against a measured 8.9 (Afanas'ev and Stesmans, 2000).", "The quick quench leaves defects in some films, such as molecules of water, or silicon with under four anions."], "this_stack": {"electron_barrier_ev": 2.71, "hole_barrier_ev": 1.911, "r2scan_gap_at_one_k_point_ev": 1.448}, "mean_of_all_stacks": {"electron_barrier_ev": 2.699, "hole_barrier_ev": 1.922, "percent_with_a_gap": 100.0}, "partly_crystallised": false, "strongest_bragg_peak_of_the_cations": 0.145, "closest_pair_across_without_hydrogen": {"atoms": "Te–O", "angstrom": 2.98}, "hydrogens_on_no_anion": 0, "oxygens_with_two_or_more_hydrogens": 0, "quench_ps": 14.7, "structure_from_learned_potential": {"lattice_angstrom": [[12.271, 0.0, 0.0], [-6.135, 10.627, 0.0], [0.0, 0.0, 27.052]], "sites_fractional": [["Mo", 0.1664, 0.6645, 0.0632], ["Te", 0.8338, 0.3327, 0.9965], ["Te", 0.8343, 0.3328, 0.1273], ["Mo", 0.3358, 0.0003, 0.0629], ["Te", 0.0019, 0.6665, 0.9959], ["Te", 0.0007, 0.6662, 0.1295], ["Mo", 0.1681, 0.1688, 0.063], ["Te", 0.8346, 0.8321, 0.9964], ["Te", 0.8358, 0.8333, 0.1297], ["Mo", 0.3358, 0.4995, 0.0633], ["Te", 0.0012, 0.1659, 0.9959], ["Te", 0.0001, 0.1671, 0.1282], ["Mo", 0.5026, 0.8313, 0.0632], ["Te", 0.1691, 0.4994, 0.9964], ["Te", 0.1682, 0.4988, 0.1294], ["Mo", 0.5007, 0.332, 0.0633], ["Te", 0.1666, 0.0014, 0.9977], ["Te", 0.1686, 0.0006, 0.1278], ["Mo", 0.6688, 0.6667, 0.0635], ["Te", 0.3344, 0.3327, 0.9965], ["Te", 0.3349, 0.3331, 0.1299], ["Mo", 0.8345, 0.9987, 0.0629], ["Te", 0.5022, 0.6648, 0.9965], ["Te", 0.5026, 0.6662, 0.1301], ["Mo", 0.6658, 0.1637, 0.0624], ["Te", 0.3354, 0.8305, 0.9981], ["Te", 0.3349, 0.8325, 0.1288], ["Mo", 0.8347, 0.5016, 0.0624], ["Te", 0.5005, 0.166, 0.996], ["Te", 0.5017, 0.1655, 0.1296], ["Mo", 0.0006, 0.8318, 0.0627], ["Te", 0.6669, 0.4991, 0.9967], ["Te", 0.6682, 0.4996, 0.1293], ["Mo", 0.0025, 0.3335, 0.0621], ["Te", 0.668, 0.9981, 0.9964], ["Te", 0.6674, 0.9975, 0.1289], ["O", 0.1083, 0.6202, 0.3396], ["O", 0.7072, 0.8453, 0.2313], ["Ca", 0.3512, 0.7026, 0.5682], ["Al", 0.1033, 0.2383, 0.8139], ["Ca", 0.2706, 0.5982, 0.3171], ["O", 0.8126, 0.126, 0.2226], ["O", 0.421, 0.9005, 0.3522], ["O", 0.6386, 0.7011, 0.3565], ["Ca", 0.6151, 0.061, 0.7097], ["O", 0.5392, 0.6958, 0.6948], ["O", 0.6375, 0.5335, 0.654], ["O", 0.9873, 0.9178, 0.7433], ["O", 0.7142, 0.792, 0.7776], ["O", 0.0729, 0.1598, 0.3384], ["Ca", 0.0662, 0.583, 0.6195], ["O", 0.5953, 0.2203, 0.5757], ["O", 0.0701, 0.5774, 0.4364], ["O", 0.8803, 0.2189, 0.3156], ["O", 0.9533, 0.2605, 0.7104], ["Ca", 0.2955, 0.9863, 0.7489], ["O", 0.4435, 0.6433, 0.5031], ["O", 0.8192, 0.4623, 0.2458], ["O", 0.7211, 0.3964, 0.4774], ["O", 0.9578, 0.5877, 0.8351], ["O", 0.2478, 0.9375, 0.9003], ["Al", 0.7831, 0.2511, 0.3515], ["Al", 0.2833, 0.4739, 0.7787], ["Ca", 0.6633, 0.7436, 0.4997], ["O", 0.9612, 0.2965, 0.4866], ["Al", 0.728, 0.5377, 0.4942], ["Al", 0.258, 0.3927, 0.6545], ["Ca", 0.4438, 0.489, 0.5501], ["Al", 0.2454, 0.249, 0.519], ["Ca", 0.612, 0.4081, 0.7215], ["Al", 0.5797, 0.0699, 0.5771], ["Ca", 0.4913, 0.5427, 0.3963], ["Ca", 0.8909, 0.8696, 0.2584], ["O", 0.6646, 0.576, 0.4427], ["Al", 0.3581, 0.3324, 0.8569], ["Al", 0.8557, 0.7927, 0.7754], ["Ca", 0.026, 0.7049, 0.2897], ["O", 0.3025, 0.2444, 0.4601], ["O", 0.0373, 0.8449, 0.3447], ["O", 0.8185, 0.9014, 0.5338], ["Ca", 0.1769, 0.0488, 0.301], ["Ca", 0.2069, 0.5102, 0.4671], ["O", 0.8401, 0.6487, 0.7588], ["O", 0.3865, 0.5209, 0.6232], ["O", 0.7094, 0.4074, 0.793], ["Ca", 0.2929, 0.9347, 0.5119], ["O", 0.1177, 0.8498, 0.557], ["O", 0.2463, 0.4661, 0.7155], ["O", 0.3528, 0.3343, 0.6867], ["Al", 0.9717, 0.2965, 0.423], ["O", 0.2925, 0.8084, 0.263], ["Ca", 0.553, 0.0183, 0.4499], ["Ca", 0.8199, 0.7236, 0.3769], ["Ca", 0.5021, 0.1094, 0.3344], ["O", 0.4633, 0.4803, 0.8845], ["O", 0.2683, 0.7346, 0.6394], ["Al", 0.6503, 0.8289, 0.7262], ["O", 0.3845, 0.1805, 0.2925], ["Al", 0.1813, 0.3272, 0.3431], ["O", 0.4761, 0.2625, 0.3845], ["O", 0.7278, 0.614, 0.8529], ["Al", 0.8105, 0.5574, 0.8142], ["Al", 0.3167, 0.0605, 0.8553], ["O", 0.0812, 0.874, 0.2429], ["O", 0.59, 0.4533, 0.3145], ["O", 0.623, 0.7126, 0.5945], ["Al", 0.4427, 0.8636, 0.2905], ["O", 0.35, 0.6285, 0.7985], ["O", 0.8997, 0.1317, 0.4099], ["Ca", 0.7455, 0.0052, 0.8115], ["O", 0.9351, 0.8501, 0.833], ["Ca", 0.5178, 0.2763, 0.5151], ["O", 0.1239, 0.3877, 0.7993], ["O", 0.1285, 0.3538, 0.4022], ["O", 0.9197, 0.1451, 0.5866], ["O", 0.9796, 0.7183, 0.6408], ["O", 0.0036, 0.9647, 0.6164], ["O", 0.2384, 0.3861, 0.5216], ["O", 0.4113, 0.0183, 0.8215], ["O", 0.4161, 0.9502, 0.5825], ["Ca", 0.7889, 0.6772, 0.5964], ["Al", 0.0412, 0.9995, 0.8021], ["O", 0.3423, 0.373, 0.3474], ["Ca", 0.8393, 0.0683, 0.498], ["O", 0.4111, 0.9403, 0.6966], ["Ca", 0.7029, 0.3977, 0.6162], ["O", 0.8863, 0.4062, 0.5891], ["O", 0.7047, 0.3126, 0.3164], ["O", 0.1964, 0.7762, 0.7805], ["Ca", 0.0458, 0.6642, 0.5037], ["O", 0.8951, 0.3672, 0.3918], ["O", 0.6583, 0.0518, 0.6269], ["O", 0.0367, 0.5222, 0.7227], ["O", 0.7713, 0.9557, 0.695], ["Ca", 0.6803, 0.3896, 0.3987], ["Al", 0.3257, 0.2722, 0.7464], ["Ca", 0.1159, 0.5732, 0.803], ["O", 0.1554, 0.5828, 0.5432], ["O", 0.9688, 0.9268, 0.4287], ["Al", 0.3325, 0.8989, 0.6402], ["O", 0.3758, 0.4001, 0.792], ["O", 0.1665, 0.4029, 0.2922], ["O", 0.1631, 0.1854, 0.7614], ["O", 0.6629, 0.078, 0.5211], ["Ca", 0.0149, 0.2449, 0.2486], ["O", 0.5826, 0.8467, 0.8632], ["O", 0.0936, 0.1154, 0.5256], ["O", 0.0534, 0.0833, 0.2424], ["O", 0.2208, 0.0592, 0.3903], ["Ca", 0.4174, 0.8432, 0.8163], ["O", 0.1382, 0.841, 0.4492], ["O", 0.8061, 0.6624, 0.2829], ["Al", 0.9856, 0.5343, 0.3811], ["Ca", 0.6035, 0.6595, 0.2769], ["Al", 0.0812, 0.4128, 0.7034], ["Ca", 0.3681, 0.7224, 0.7102], ["O", 0.9644, 0.0907, 0.8137], ["Ca", 0.7928, 0.2978, 0.5208], ["O", 0.1227, 0.4256, 0.64], ["O", 0.6046, 0.8553, 0.4453], ["O", 0.7036, 0.1506, 0.787], ["O", 0.4233, 0.1008, 0.4648], ["Al", 0.7224, 0.9843, 0.2555], ["Ca", 0.5554, 0.657, 0.8311], ["Al", 0.0415, 0.1102, 0.5886], ["Ca", 0.8409, 0.2394, 0.6396], ["Ca", 0.7496, 0.9338, 0.6097], ["Al", 0.9091, 0.1076, 0.3456], ["Al", 0.5464, 0.6088, 0.6452], ["Ca", 0.5676, 0.2132, 0.8133], ["O", 0.557, 0.8793, 0.7568], ["O", 0.4696, 0.7376, 0.2945], ["Ca", 0.6106, 0.8602, 0.3615], ["O", 0.6609, 0.1441, 0.388], ["O", 0.4089, 0.2233, 0.8644], ["Ca", 0.082, 0.7977, 0.8494], ["O", 0.1605, 0.2277, 0.6274], ["O", 0.3616, 0.2637, 0.5599], ["O", 0.8011, 0.9726, 0.3137], ["Al", 0.4431, 0.3169, 0.3271], ["O", 0.3621, 0.6418, 0.406], ["O", 0.7109, 0.3061, 0.6879], ["Al", 0.4464, 0.7427, 0.456], ["O", 0.8542, 0.5494, 0.3575], ["Ca", 0.0973, 0.1408, 0.4259], ["Al", 0.3552, 0.1613, 0.4244], ["Al", 0.0796, 0.8719, 0.6173], ["Ca", 0.9833, 0.0844, 0.7034], ["Ca", 0.245, 0.7665, 0.4016], ["O", 0.3671, 0.8203, 0.4752], ["O", 0.8628, 0.6717, 0.5153], ["Ca", 0.9856, 0.8902, 0.5096], ["Ca", 0.0686, 0.3664, 0.5611], ["Ca", 0.8347, 0.3359, 0.7541], ["Ca", 0.0242, 0.7055, 0.7215], ["Al", 0.7505, 0.4979, 0.2998], ["O", 0.6305, 0.4913, 0.5465], ["Ca", 0.3222, 0.1797, 0.6336], ["O", 0.2253, 0.9578, 0.6502], ["O", 0.1831, 0.0093, 0.8188], ["O", 0.5866, 0.0018, 0.2724], ["O", 0.4261, 0.2101, 0.748], ["Ca", 0.7201, 0.2336, 0.241], ["O", 0.1988, 0.2642, 0.8649], ["Al", 0.0902, 0.908, 0.4033], ["H", 0.8312, 0.5165, 0.2181], ["H", 0.2894, 0.8108, 0.2275], ["H", 0.1224, 0.8917, 0.2114], ["H", 0.0822, 0.07, 0.211], ["H", 0.791, 0.6975, 0.864], ["H", 0.5364, 0.485, 0.8998], ["H", 0.2998, 0.9292, 0.9249], ["H", 0.5861, 0.8572, 0.8986]]}, "structure_after_r2scan": {"lattice_angstrom": [[12.271, 0.0, 0.0], [-6.135, 10.627, 0.0], [0.0, 0.0, 27.052]], "sites_fractional": [["Mo", 0.1803, 0.6717, 0.0594], ["Te", 0.8493, 0.3405, 0.9936], ["Te", 0.8498, 0.3409, 0.1251], ["Mo", 0.3527, 0.0116, 0.0599], ["Te", 0.0171, 0.6754, 0.9923], ["Te", 0.0174, 0.6741, 0.127], ["Mo", 0.1824, 0.1783, 0.0613], ["Te", 0.851, 0.8417, 0.9944], ["Te", 0.8526, 0.8415, 0.127], ["Mo", 0.3532, 0.5101, 0.0599], ["Te", 0.017, 0.1745, 0.993], ["Te", 0.0162, 0.1774, 0.1271], ["Mo", 0.5203, 0.8381, 0.0599], ["Te", 0.1847, 0.5071, 0.9929], ["Te", 0.1843, 0.5079, 0.126], ["Mo", 0.5175, 0.3392, 0.0605], ["Te", 0.1831, 0.0133, 0.9952], ["Te", 0.185, 0.0099, 0.1257], ["Mo", 0.683, 0.6746, 0.0608], ["Te", 0.35, 0.3403, 0.9943], ["Te", 0.3521, 0.3436, 0.1272], ["Mo", 0.8519, 0.0097, 0.0612], ["Te", 0.5192, 0.6734, 0.9928], ["Te", 0.518, 0.6741, 0.1282], ["Mo", 0.6811, 0.1715, 0.06], ["Te", 0.3528, 0.8404, 0.9955], ["Te", 0.3511, 0.8405, 0.1245], ["Mo", 0.8517, 0.5102, 0.0596], ["Te", 0.5174, 0.1747, 0.9927], ["Te", 0.518, 0.1739, 0.1277], ["Mo", 0.0183, 0.8402, 0.0601], ["Te", 0.683, 0.5078, 0.9939], ["Te", 0.6841, 0.5078, 0.1265], ["Mo", 0.0176, 0.3407, 0.0595], ["Te", 0.6856, 0.0071, 0.9938], ["Te", 0.6824, 0.0048, 0.1271], ["O", 0.102, 0.6127, 0.3394], ["O", 0.7116, 0.8435, 0.2281], ["Ca", 0.3491, 0.6884, 0.573], ["Al", 0.0989, 0.2403, 0.818], ["Ca", 0.268, 0.602, 0.3131], ["O", 0.8192, 0.1243, 0.2202], ["O", 0.4016, 0.8916, 0.344], ["O", 0.6442, 0.7115, 0.3564], ["Ca", 0.6109, 0.0607, 0.7114], ["O", 0.5333, 0.6973, 0.6956], ["O", 0.6318, 0.5353, 0.6541], ["O", 0.9828, 0.923, 0.7447], ["O", 0.7105, 0.7923, 0.7785], ["O", 0.0708, 0.1629, 0.3367], ["Ca", 0.0637, 0.5833, 0.6193], ["O", 0.6003, 0.2246, 0.5746], ["O", 0.0639, 0.5707, 0.4365], ["O", 0.8726, 0.2176, 0.314], ["O", 0.948, 0.261, 0.7117], ["Ca", 0.2923, 0.9852, 0.7498], ["O", 0.4359, 0.6388, 0.5026], ["O", 0.8057, 0.4529, 0.2465], ["O", 0.7142, 0.3937, 0.4776], ["O", 0.9517, 0.5862, 0.8366], ["O", 0.2443, 0.9311, 0.9002], ["Al", 0.7732, 0.2403, 0.3536], ["Al", 0.2783, 0.4738, 0.7805], ["Ca", 0.6564, 0.7408, 0.5006], ["O", 0.9557, 0.2907, 0.488], ["Al", 0.7242, 0.5367, 0.4943], ["Al", 0.2512, 0.3913, 0.6561], ["Ca", 0.4372, 0.4849, 0.5509], ["Al", 0.2391, 0.2438, 0.5203], ["Ca", 0.6025, 0.4047, 0.7213], ["Al", 0.5774, 0.0715, 0.5785], ["Ca", 0.4931, 0.5519, 0.3942], ["Ca", 0.8939, 0.8671, 0.257], ["O", 0.6641, 0.5772, 0.442], ["Al", 0.3558, 0.3332, 0.8587], ["Al", 0.8538, 0.7963, 0.7766], ["Ca", 0.0204, 0.7006, 0.2915], ["O", 0.2969, 0.2361, 0.462], ["O", 0.0338, 0.8435, 0.3453], ["O", 0.8153, 0.8932, 0.5368], ["Ca", 0.1757, 0.0473, 0.3022], ["Ca", 0.2057, 0.5081, 0.4676], ["O", 0.8415, 0.6533, 0.7606], ["O", 0.3787, 0.5198, 0.6241], ["O", 0.7027, 0.4091, 0.793], ["Ca", 0.2906, 0.9294, 0.5126], ["O", 0.1152, 0.8476, 0.5582], ["O", 0.2398, 0.4643, 0.7173], ["O", 0.3432, 0.3304, 0.6884], ["Al", 0.9673, 0.2933, 0.4245], ["O", 0.2913, 0.7839, 0.2547], ["Ca", 0.5529, 0.0154, 0.4528], ["Ca", 0.8198, 0.7268, 0.3785], ["Ca", 0.4945, 0.1035, 0.3338], ["O", 0.4667, 0.4815, 0.8848], ["O", 0.266, 0.734, 0.6405], ["Al", 0.6458, 0.8294, 0.7276], ["O", 0.3814, 0.1818, 0.2933], ["Al", 0.1807, 0.3304, 0.3441], ["O", 0.4735, 0.2569, 0.3857], ["O", 0.7234, 0.6151, 0.8539], ["Al", 0.8056, 0.5579, 0.8151], ["Al", 0.3123, 0.0584, 0.8562], ["O", 0.0847, 0.8702, 0.243], ["O", 0.5885, 0.4547, 0.3191], ["O", 0.6101, 0.712, 0.5946], ["Al", 0.4414, 0.8582, 0.2851], ["O", 0.3467, 0.6291, 0.7997], ["O", 0.8977, 0.1302, 0.4089], ["Ca", 0.7408, 0.0065, 0.8131], ["O", 0.9317, 0.8529, 0.8341], ["Ca", 0.5121, 0.2749, 0.5161], ["O", 0.1199, 0.3889, 0.8022], ["O", 0.1237, 0.3521, 0.4029], ["O", 0.9121, 0.1402, 0.5881], ["O", 0.9733, 0.7147, 0.6409], ["O", 0.0022, 0.9634, 0.6182], ["O", 0.2333, 0.3817, 0.5223], ["O", 0.4088, 0.0187, 0.8226], ["O", 0.4137, 0.9548, 0.5838], ["Ca", 0.7846, 0.6849, 0.5958], ["Al", 0.0389, 0.0045, 0.8033], ["O", 0.3397, 0.3717, 0.3502], ["Ca", 0.8414, 0.0657, 0.501], ["O", 0.4077, 0.9391, 0.6978], ["Ca", 0.7033, 0.4023, 0.616], ["O", 0.8853, 0.4066, 0.5888], ["O", 0.6958, 0.305, 0.3201], ["O", 0.1935, 0.7753, 0.781], ["Ca", 0.0427, 0.6598, 0.5039], ["O", 0.8842, 0.3584, 0.3938], ["O", 0.654, 0.055, 0.6293], ["O", 0.0323, 0.5224, 0.7246], ["O", 0.7657, 0.9558, 0.6957], ["Ca", 0.6753, 0.3972, 0.3991], ["Al", 0.3181, 0.2697, 0.7484], ["Ca", 0.1108, 0.5729, 0.8051], ["O", 0.1545, 0.5809, 0.5439], ["O", 0.9675, 0.9269, 0.4291], ["Al", 0.3299, 0.8985, 0.6412], ["O", 0.3693, 0.3984, 0.7935], ["O", 0.1664, 0.4034, 0.2921], ["O", 0.156, 0.1829, 0.7654], ["O", 0.6626, 0.0727, 0.5239], ["Ca", 0.0196, 0.2387, 0.2499], ["O", 0.5787, 0.8473, 0.8649], ["O", 0.0857, 0.1121, 0.5269], ["O", 0.0574, 0.079, 0.2407], ["O", 0.2194, 0.0567, 0.3905], ["Ca", 0.4138, 0.8431, 0.8187], ["O", 0.1336, 0.8369, 0.4497], ["O", 0.804, 0.6592, 0.2819], ["Al", 0.9798, 0.5263, 0.3812], ["Ca", 0.6076, 0.6637, 0.2775], ["Al", 0.0758, 0.4131, 0.7047], ["Ca", 0.3624, 0.7243, 0.7128], ["O", 0.9601, 0.0929, 0.8182], ["Ca", 0.7881, 0.2959, 0.5214], ["O", 0.1172, 0.4254, 0.6413], ["O", 0.6004, 0.8506, 0.4452], ["O", 0.6994, 0.1527, 0.7882], ["O", 0.4225, 0.0979, 0.4662], ["Al", 0.7253, 0.9817, 0.2526], ["Ca", 0.5519, 0.6595, 0.8315], ["Al", 0.0345, 0.1062, 0.59], ["Ca", 0.8369, 0.2409, 0.6406], ["Ca", 0.7386, 0.9337, 0.6106], ["Al", 0.9062, 0.1084, 0.3444], ["Al", 0.5394, 0.6092, 0.6461], ["Ca", 0.5639, 0.2147, 0.8154], ["O", 0.5538, 0.8799, 0.7592], ["O", 0.4735, 0.7364, 0.2938], ["Ca", 0.6121, 0.8704, 0.3608], ["O", 0.6527, 0.1116, 0.3833], ["O", 0.403, 0.221, 0.8664], ["Ca", 0.0764, 0.7975, 0.849], ["O", 0.1525, 0.2267, 0.6284], ["O", 0.3552, 0.2594, 0.5618], ["O", 0.804, 0.9738, 0.3109], ["Al", 0.44, 0.3155, 0.3295], ["O", 0.3576, 0.6413, 0.405], ["O", 0.7079, 0.3095, 0.6882], ["Al", 0.4416, 0.7402, 0.4555], ["O", 0.8525, 0.5476, 0.3571], ["Ca", 0.0957, 0.1404, 0.4249], ["Al", 0.3526, 0.1565, 0.4258], ["Al", 0.0756, 0.8687, 0.6183], ["Ca", 0.9775, 0.0858, 0.7039], ["Ca", 0.2403, 0.7619, 0.4004], ["O", 0.3655, 0.8219, 0.4724], ["O", 0.8607, 0.6681, 0.5158], ["Ca", 0.9843, 0.8866, 0.5097], ["Ca", 0.0641, 0.3639, 0.5621], ["Ca", 0.83, 0.3379, 0.7553], ["Ca", 0.0214, 0.7049, 0.7215], ["Al", 0.7462, 0.4959, 0.3011], ["O", 0.6252, 0.4936, 0.546], ["Ca", 0.3091, 0.1741, 0.6354], ["O", 0.2195, 0.9533, 0.6525], ["O", 0.1786, 0.008, 0.8201], ["O", 0.5872, 0.9966, 0.2685], ["O", 0.4196, 0.2086, 0.7498], ["Ca", 0.7319, 0.2332, 0.2456], ["O", 0.1975, 0.2696, 0.8685], ["Al", 0.0882, 0.9062, 0.4039], ["H", 0.8198, 0.5101, 0.2197], ["H", 0.2905, 0.7719, 0.2195], ["H", 0.1408, 0.8847, 0.2159], ["H", 0.0907, 0.0602, 0.2117], ["H", 0.7874, 0.6992, 0.8644], ["H", 0.5474, 0.4903, 0.8932], ["H", 0.3014, 0.917, 0.92], ["H", 0.5862, 0.8583, 0.9002]]}, "definitions": "The barrier for holes is the channel's valence edge less the insulator's, and that for electrons is the insulator's conduction edge less the channel's. By our own rule, the glass's valence edge passes over one filled level for every 20 anions, which in oxides usually puts it 0.2 to 0.7 eV under the highest, and with nitrogen can put it further. Its conduction edge passes over up to as many empty levels that are spread over fewer than ten atoms.", "run_times": ["r²SCAN and HSE06 on the channel in our DFT code, 2 runs (3 to 12 atoms): 17 to 235 s each on 16 vCPUs (AMD EPYC, Intel Xeon).", "melt, quench and vibrations of the glass with PET-MAD, 6 runs (121 atoms): 2,445 to 3,901 s each on 4 vCPUs (AMD EPYC).", "r²SCAN relaxation of the glass in our DFT code, 6 runs (121 atoms): 90 to 848 s each on 16 vCPUs (AMD EPYC).", "levels of the glass in our DFT code, once with HSE06 and twice with dielectric-dependent PBE0, 6 runs (121 atoms): 281 to 535 s each on 16 vCPUs (AMD EPYC, Intel Xeon).", "melt and quench of the film with PET-MAD, 16 runs (177 atoms): 2,945 to 3,987 s each on 4 vCPUs (AMD EPYC).", "relaxation of the sheet on the film with PET-MAD and D3, 16 runs (213 atoms): 524 to 851 s each on 4 vCPUs (AMD EPYC, Intel Xeon).", "r²SCAN+rVV10 relaxation of the stack in our DFT code, 15 runs (213 atoms): 108 to 261 s each on 16 vCPUs (AMD EPYC, Intel Xeon).", "r²SCAN+rVV10 relaxation of the stack in our DFT code, with no result as it stopped with an error, 2 runs: 230 to 314 s each on 16 vCPUs (AMD EPYC)."]}